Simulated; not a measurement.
{"formula": "Cu2MgF8", "space_group": "P2_1/c", "property": "electronic permittivity and Born charges", "method": {"name": "HSE06 perturbation theory, with the ions held, on the structure from r²SCAN", "program": "dft", "known_error": "In our tests of HSE06 on 19 crystals without moments, the electronic permittivity was typically 2% from the measured one, and at worst 35% too low."}, "notes": ["The indices and the reflectance, at normal incidence, hold well below the gap and above the vibrations, and the polarisability is by Clausius and Mossotti's relation. A single permittivity is a mean over directions, and the single index and the reflectance follow from the mean electronic permittivity. The principal indices are listed lowest first, and the birefringence is their spread.", "Tensors have x along a and y in the plane of a and b, and a Born tensor is that of the atom at its site's listed position, with a row for each direction of the field. An element's sites are numbered in the structure's order.", "The structure's stability wasn't tested in HSE06.", "The remaining notes are on the crystal's structure and ground state.", "In our tests on oxides and fluorides of Cu or Ag that is beyond divalent, the gap in r²SCAN was typically 45 to 65% narrower than HSE06's, which may itself be too wide."], "caution": "Some of these results are doubtful; see the notes after them.", "values": {"electronic_permittivity": 2.52, "refractive_index": 1.59, "principal_refractive_indices": [1.396, 1.674, 1.679], "birefringence": 0.283, "reflectance_below_the_gap": 0.052, "electronic_polarisability_Å3_per_formula_unit": 10.5, "electronic_permittivity_tensor": [[2.8, 0, 0], [0, 1.95, 0], [0, 0, 2.82]], "born_charges_e": [{"site": "Cu", "mean": 2.15, "tensor": [[2.37, 0.08, -0.01], [0.08, 1.69, 0.16], [0, 0.17, 2.38]]}, {"site": "Mg", "mean": 2.49, "tensor": [[2.66, 0.43, 0.21], [-0.12, 2.03, 0.14], [0.16, -0.35, 2.79]]}, {"site": "F1", "mean": -0.88, "tensor": [[-0.76, -0.17, -0.62], [-0.04, -0.6, -0.23], [-0.38, -0.28, -1.27]]}, {"site": "F2", "mean": -0.9, "tensor": [[-1.23, 0.29, 0.56], [0.1, -0.61, -0.04], [0.57, -0.17, -0.87]]}, {"site": "F3", "mean": -0.88, "tensor": [[-0.93, -0.23, -0.44], [-0.18, -0.61, -0.1], [-0.67, -0.28, -1.1]]}, {"site": "F4", "mean": -0.74, "tensor": [[-0.79, 0.01, 0.41], [0.01, -0.89, -0.01], [0.4, -0.01, -0.54]]}]}, "structure": {"cell": {"a": 5.276, "b": 4.951, "c": 10.578, "beta": 108.86}, "sites": [["Cu", "4e", 0.3718, 0.2399, 0.3153], ["Mg", "2a", 0, 0, 0], ["F", "4e", 0.0861, 0.1994, 0.1735], ["F", "4e", 0.1711, 0.2234, 0.4199], ["F", "4e", 0.3404, 0.7127, 0.5447], ["F", "4e", 0.4288, 0.7468, 0.288]], "relaxed_in": "r²SCAN", "starting_structure": "a guess, made by putting other elements into another crystal's structure, and relaxing or resizing it with learned potentials"}, "ground_state": {"method": "r²SCAN", "program": "dft", "energy_above_hull_meV_per_atom": 103, "magnetic_order": "none"}, "notes_on_the_results": {"notes": ["Where the gap without exact exchange is narrow or closed, as it is here, HSE06's electronic permittivity can be far off.", "The remaining notes are on the crystal's structure and ground state.", "Learned potentials relaxed some other structures of this formula and put them higher, and DFT didn't calculate them, so one may still be lower."]}, "run_times": {"this_property": ["HSE06 single point (22 atoms, 36 k-points): 42 s on 16 vCPUs (Intel Xeon).", "HSE06 DFPT permittivity and Born charges with their ground state (22 atoms, 36 k-points, further k-points of its own for the field's response): 2.0 min on 32 vCPUs (Intel Xeon).", "Together these used 75 vCPU-minutes."]}}